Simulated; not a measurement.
{"formula": "Sc3S4", "space_group": "I4/mmm", "property": "optical response and colour of a metal", "method": {"name": "r²SCAN", "program": "dft", "known_error": "In our tests on 21 metals, its reflectance near 633 nm missed the measured one by 4 percentage points in the median, but by 19 to 28 in copper, TiN and AuAl₂, and in an earlier test by 38 in VN."}, "notes": ["The spectrum is that of independent particles, without local fields or spin–orbit coupling. The free electrons' damping isn't calculated, but taken as 0.1 eV. The transitions between bands are smeared by 0.1 eV, and their lifetimes, which would smooth peaks and dips, are left out.", "A reflectance is a flat surface's at normal incidence, and the colour is that of its mirror reflection in daylight. They and ε are means over polarisations. The film is free-standing and has that mean ε, and the sunlight is AM1.5G. The sphere is far smaller than the wavelength, and a value for a range is a mean over photon energy. The dip is the lowest clear local minimum from 390 to 750 nm, and its place is only rough.", "The lowest plasmon is taken as the first energy at which ε₁ rises through zero with an ε₂ under 2, or under 5 if that zero is sharp. The strongest peak of energy loss can lie far higher."], "structure": {"cell": {"a": 5.183, "c": 10.257}, "sites": [["Sc", "2a", 0, 0, 0], ["Sc", "4d", 0, 0.5, 0.25], ["S", "4c", 0, 0.5, 0], ["S", "4e", 0, 0, 0.25]], "relaxed_in": "r²SCAN", "starting_structure": "a calculated one, made by putting other elements into a structure from the Materials Project or the Crystallography Open Database and relaxing it with the learned potential PET-OMat"}, "values": {"unscreened_plasma_energy_of_free_electrons_eV": 3.62, "least_unscreened_plasma_energy_over_polarisations_eV": 3.12, "polarisation_of_plasmon_and_onset": "across c", "lowest_plasmon_eV": 1.39, "interband_onset_eV": null, "width_of_clear_window_above_plasmon_eV": 0.03, "reflectance_percent": {"450 nm": 26, "550 nm": 24, "633 nm": 15, "650 nm": 14}, "permittivity_at_633_nm": {"ε1": 5.0, "ε2": 0.91}, "dip_in_reflectance": {"wavelength_nm": 730, "reflectance_percent": 11}, "interband_ε2": {"0.5 eV": 1.7, "0.75 eV": 0.47, "1 eV": 0.31, "1.25 eV": 0.57, "1.5 eV": 1.6, "2 eV": 0.66, "3 eV": 4.9, "5 eV": 7.8}, "colour_CIELAB": {"L*": 55, "a*": -11, "b*": -7, "C*": 13}, "sunlight_absorbed_by_an_opaque_piece_percent": 66, "daylight_through_a_10_nm_film_percent": 73, "width_of_hyperbolic_range_eV": 0.16, "absorption_of_a_small_sphere_in_water_um2_per_um3": {"400 to 700 nm": 6.8, "700 to 1350 nm": 18}, "mean_interband_ε2_from_800_to_2500_nm": 0.76}, "ground_state": {"method": "r²SCAN", "program": "dft", "energy_above_hull_meV_per_atom": 49, "magnetic_order": "none"}, "notes_on_the_results": {"notes": ["The free electrons' plasma energy is 3.62 eV (3.8 across c and 3.1 along c). The plasmon is given for light polarised across c, where the crystal conducts best. With the transitions between bands, the lowest plasmon lies at 1.39 eV, where that polarisation's ε₁ rises through zero and ε₂, with the free electrons' part, is 1.5. By axis, the lowest plasmons are: 1.39 eV across c and 1.07 eV along c.", "Up to 8 eV, the mean ε₂ of the transitions between bands has local peaks of 1.6 at 1.6 eV and 8.2 at 4.9 eV. For light polarised across c, the ε₂ of the transitions between bands is already over 1 at 0.3 eV, the lowest energy that is looked at, so no onset is given. But it falls under 1 higher up. Counting only energies below 5 eV, it stays there longest from 0.59 eV, and that stretch ends at 1.41 eV. It stays under 1 from the plasmon up to 1.41 eV, which is a clear window of 0.03 eV, less than the transitions are smeared by.", "At 633 nm, depending on the polarisation, it reflects 12% across c and 20% along c, a contrast of 8 points.", "Between 0.5 and 5 eV, a small sphere of it in water absorbs with its most prominent peak at 1.17 eV, where its cross-section for each volume is 60 μm² per μm³ and ε is −3.4 + 1.4i for the polarisation that absorbs most. The sphere's plasmon needs ε₁ near −3.5 and a small ε₂.", "From 1.12 eV to 1.28 eV the crystal is hyperbolic: ε₁ is negative for one polarisation and positive for another, and in both larger in size than ε₂. The loss matters least at 1.17 eV, where ε is −3.4 + 1.4i across c and 2.0 + 0.83i along c. Its lower end is set by the positive ε₁, and just beyond it ε is 0.83 + 0.88i along c. Its upper end is set by the negative ε₁, and just beyond it ε is −1.3 + 1.4i across c.", "The remaining notes are on the crystal's structure and ground state.", "The crystal lies 49 meV per atom above another structure of this formula, one built by analogy with a form of Sc₃Se₂S₂, in space group C2/m."]}, "run_times": {"this_property": ["r²SCAN single point with independent-particle optics (7 atoms, 432 k-points, 56 empty bands): 4.7 min on 4 vCPUs (AMD EPYC)."]}}